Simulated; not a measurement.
{"step": "HI* + Cl* → HCl* + I*", "face": "Mo(110)", "about": "Part of a network of reactions for the thermal atomic layer deposition of Mo on itself. The slab was cut from the crystal at rev-vdW-DF2's lattice (a = 3.149 Å), and is 6.7 Å thick, with its lowest 50% of atoms held. In rev-vdW-DF2's tests of this slab with Cl, CO and an adatom, a finer k-mesh than the energies' moved an energy of adsorption by up to 0.03 eV (1.5%), a wider cell (where the site was the same) by 0.02 eV (0.8%), and more held layers by 0.02 eV (0.9%), where the percentages are of those energies' mean size. ", "method": "Plane-wave PAW DFT in our DFT code. rev-vdW-DF2 made the structures and vibrations, from starts that learned potentials proposed, and r²SCAN+rVV10, optB88-vdW and RPBE are single points on those structures. optB88-vdW is close kin to rev-vdW-DF2, so their agreement shows little, and RPBE has no dispersion, so it binds large fragments too weakly. A star marks what is adsorbed. Each fragment is alone in its cell on a clean face, where a film that grows is crowded and rough. Energies are electronic, with no zero-point energy unless they say so. The slab is Mo64, with its lowest 32 atoms held, in a cell of 1.12 nm² by 22.5 Å, with a dipole correction. Its k-mesh is 2×2 shifted for structures and 3×3 for energies, which are extrapolated from a Gaussian smearing of 0.2 eV. Each energy had a search for lower electronic states. rev-vdW-DF2's also tested for a magnet, and the other methods have spin only where it found one. Wavenumbers are with the slab held still, so by the reduced mass the stretch of a bond to one of its atoms is too low, by up to about half where that atom is much the lighter. Reactants and products are each at their lowest found, and apart, from runs that aren't among those timed here. Atoms count as bonded within 1.22 times the sum of their covalent radii plus 0.1 Å, and hollows of different stacking aren't told apart.", "search": "The learned potential PET-MAD began 36 scans and 80 guesses with the bonds half made, and refined the lowest, which it also tried at 24 other places. Another learned potential climbed from 32 copies of the lowest tops. DFT tried 1 of the lowest paths, and a lower one may exist. Moves between sites and conformers are taken to be faster than the step. One calculator jumped between all these structures, which is the likely cause of any warning on its trajectory's energy.", "known_errors": ["Against 15 barriers of small molecules on Ru, Rh, Ir and NiAl, derived from measurements (three are those of functionals that match molecular beams, one of them RPBE), the mean absolute error was 0.41 eV (46% of the mean size) in rev-vdW-DF2, 0.50 (55%) in r²SCAN+rVV10, 0.35 (39%) in optB88-vdW and 0.16 (18%) in RPBE. On average rev-vdW-DF2 put the 7 from the gas 0.56 eV (77%) too low, the 5 splittings on the surface 0.29 eV (31%) too low and the 3 recombinations 0.28 eV (22%) too high. In rev-vdW-DF2, 29 differences between them of over 0.2 eV (0.87 on average) were 58% off, and 86% had the right sign. So rev-vdW-DF2 missed our pass mark (0.2 eV and 25%, with differences under 50% off and 85% right in sign). RPBE met it. Trends between faces are barely tested. No measured case had a halogen, a precursor or a large ligand, or was on Mo or a silicide.", "A random 162 steps were searched again on PET-MAD alone, about three times as hard and from another seed. In rev-vdW-DF2 its top was over 0.1 eV lower (about 14% of a typical barrier) in 24, and that much higher in 11. Only 10 of the lower ones were converged saddles that lead to the products, and those were at most 0.5 eV lower.", "As a test of the program alone, VASP made r²SCAN+rVV10 single points on the same structures for 1099 steps of smaller fragments without spin. Its barriers differed from our DFT code's by a mean 0.004 eV (0.6% of their mean size), and by at most 0.03."], "outcome": "The top is a saddle that was converged on DFT's forces, with a negative curvature along its mode. DFT relaxations from its two sides gave the structures before and after it. Those could stop at 0.05 eV/Å, so either may be a shelf and no true minimum.", "top_above_the_reactants_eV": {"rev-vdW-DF2": 0.21, "r²SCAN+rVV10": 0.22, "optB88-vdW": 0.22, "RPBE": 0.24, "range": "0.03 eV, 13% of their mean size (0.01 eV without RPBE)"}, "reaction_energy_eV": {"rev-vdW-DF2": 0.04, "r²SCAN+rVV10": 0.02, "optB88-vdW": 0.03, "RPBE": -0.1, "range": "0.14 eV, of values near zero (0.02 eV without RPBE)", "signs": "differ, but only by RPBE's"}, "rates": {"about": "By transition-state theory, at kT/h over the highest in free energy of the top and the two sides, with no tunnelling, diffusion or count of equivalent paths. Where two fragments meet, a constant is per site, and is to be multiplied by both coverages. The adsorbate's atoms vibrate harmonically on a rigid slab, with imaginary modes and those under 50 cm⁻¹ raised to that, which understates the entropy of what is loosely bound.", "°C": [200, 300, 400], "forward": {"rev-vdW-DF2_zero_point_change_to_the_top_eV": -0.05, "rev-vdW-DF2_prefactor_over_the_top_at_300_°C_per_s": "4.4e+12", "log10_rate_constant_per_s": {"rev-vdW-DF2": [10.9, 11.2, 11.5], "r²SCAN+rVV10": [10.8, 11.2, 11.4], "optB88-vdW": [10.8, 11.2, 11.4], "RPBE": [10.6, 11.0, 11.3], "range": [0.3, 0.2, 0.2], "range_without_RPBE": [0.1, 0.0, 0.1]}}, "backward": {"rev-vdW-DF2_zero_point_change_to_the_top_eV": -0.08, "rev-vdW-DF2_prefactor_over_the_top_at_300_°C_per_s": "2.3e+11", "log10_rate_constant_per_s": {"rev-vdW-DF2": [10.4, 10.6, 10.7], "r²SCAN+rVV10": [10.1, 10.3, 10.4], "optB88-vdW": [10.2, 10.4, 10.5], "RPBE": [8.6, 9.1, 9.4], "range": [1.8, 1.5, 1.3], "range_without_RPBE": [0.3, 0.3, 0.3]}}}, "in_rev-vdW-DF2": {"apart": {"HI*": "I to 2 Mo", "Cl*": "Cl to 3 Mo", "HCl*": "Cl to 1 Mo", "I*": "I to 3 Mo"}, "along_the_path": {"before": {"eV_against_the_top_on_the_structures_mesh": -0.24, "parting_I1–H2_Å": 1.73, "forming_H2–Cl3_Å": 2.84, "bonded": "I to 3 Mo; Cl to 3 Mo"}, "top": {"eV_against_the_top_on_the_structures_mesh": 0.0, "parting_I1–H2_Å": 1.87, "forming_H2–Cl3_Å": 1.7, "bonded": "I to 3 Mo; Cl to 2 Mo"}, "after": {"eV_against_the_top_on_the_structures_mesh": -0.14, "parting_I1–H2_Å": 2.46, "forming_H2–Cl3_Å": 1.36, "bonded": "I to 3 Mo; Cl to 2 Mo"}}, "at_the_top": {"bonds_to_the_slab_Å": {"I1–Mo(s)": [2.86, 2.88, 3.4], "Cl3–Mo(s)": [2.56, 2.6]}, "own_bonds_Å": {"I1–H2": 1.87}, "bader_charge_e": -0.6, "bader_charges_e": {"I1": -0.2, "H2": 0.14, "Cl3": -0.53}, "work_function_eV": {"clean": 4.84, "with_it": 4.41}, "d_band_centre_of_the_bonded_atoms_when_clean_eV": -0.21, "largest_move_of_a_slab_atom_Å": 0.1, "wavenumbers_cm-1": "310i 57 61 102 120 206 306 587 842", "structure_Å": "I1 0.00 0.00 2.50; H2 -0.39 1.80 2.80; Cl3 -0.70 3.35 2.16; Mo(s) -0.35 -2.25 -0.02; Mo(s) -1.34 0.35 0.00; Mo(s) 1.49 0.32 0.06; Mo(s) -2.21 3.00 0.07; Mo(s) 0.61 2.94 0.01"}}, "run_times": ["a search for a fragment's poses with the learned potential PET-MAD (66 atoms): 102 s on 16 vCPUs (AMD EPYC).", "a search for a step's saddles with the learned potential PET-MAD (67 atoms): 1,655 s on 16 vCPUs (AMD EPYC).", "rev-vdW-DF2 search for a saddle and its ends in our DFT code, with the learned potential PET-MAD choosing the steps (67 atoms): 242 s on 16 vCPUs (AMD EPYC).", "rev-vdW-DF2 relaxation of a slab in our DFT code (64 atoms): 29 s on 16 vCPUs (AMD EPYC).", "rev-vdW-DF2 single point on a slab in our DFT code, with a search for lower electronic states, 3 runs (64 to 67 atoms): 19 to 277 s each on 16 vCPUs (AMD EPYC).", "r²SCAN+rVV10 single point on a slab in our DFT code, with a search for lower electronic states, 2 runs (64 to 67 atoms): 123 to 174 s each on 16 vCPUs (AMD EPYC).", "optB88-vdW single point on a slab in our DFT code, with a search for lower electronic states, 2 runs (64 to 67 atoms): 37 to 73 s each on 16 vCPUs (AMD EPYC).", "RPBE single point on a slab in our DFT code, with a search for lower electronic states, 2 runs (64 to 67 atoms): 32 to 48 s each on 16 vCPUs (AMD EPYC).", "searches for saddles and their ends with a learned potential, and not DFT (67 atoms): 18 s on one shared H100.", "rev-vdW-DF2 force constants of an adsorbate by finite differences in our DFT code (67 atoms): 233 s on 16 vCPUs (AMD EPYC)."]}